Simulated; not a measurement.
{"material": "amorphous Si₀.₇Ta₀.₃O₁.₃₁N₀.₅₆ on GaN", "family": "amorphous insulators on GaN and silicon carbide", "design": {"channel": "GaN", "host": "Si", "guest": "Ta", "share": 0.3, "nitrogen": 0.3}, "what": "one periodic stack of amorphous Si₀.₇Ta₀.₃O₁.₃₁N₀.₅₆ and GaN(0001), with two interfaces", "formula": "Ga120Ta13H18N147O61Si30", "method": "Quenched from the melt with the learned potential PET-MAD, and partly relaxed in r²SCAN with the channel's inner planes held. The barriers use this stack's line-up, HSE06 edges for the channel, and dielectric-dependent PBE0 edges for the vibrating glass. The channel is two mirrored halves, whose backs are capped with hydrogen and face each other across a gap.", "check_against_measurements": {"summary": "Barriers for holes were compared with 18 photoemission values from three groups, mostly of simple oxides on GaN. A change of insulator within one group's values was 0.63 eV off, against 1.03 eV for predicting no change, but among the metal oxides alone it was hardly better than predicting no change. Barriers for electrons failed the same check (1.6 eV off, no better than no change), and oxynitrides, the interface's own dipole and the other properties are unchecked.", "properties": {"barrier for holes": {"bar": "missed, with an error in a change of 0.63 eV, where 0.5 was allowed and predicting no change gives 1.03", "least_change_taken_as_resolved": "0.65 eV"}}, "failed": {"barrier for electrons": "an error in a change of 1.63 eV, against a bar of 0.50 and 1.60 for predicting no change"}}, "known_limit": "Against 12 measured cases on GaN and SiC, ten of this method's conduction edges were within about 0.8 eV, as often high as low. MgO's was about 3 eV too low, and that of an oxide of Al and Ti 1.5 eV too high. So a change in the barrier for electrons between insulators was no better than predicting none.", "caveats": ["By our own rule, a cell is partly crystallised if its cations' strongest Bragg peak is over half a perfect crystal's. Glassy ones have 0.15 to 0.4 of it, and some lie between.", "The hybrid's gaps of these glasses can miss those of real films by about 2 eV either way. Silica's is 9.9 eV against a measured 8.9 (Afanas'ev and Stesmans, 2000), and MgO's barriers on GaN are 2.3 eV for holes and 0.1 for electrons, against a measured 1.2 and 2.8 (Supardan and colleagues, 2019)."], "against_photoemission": "This very pair wasn't compared. In the check's SiO₂ on GaN, the barrier for holes is within 0.1 eV of the median of 2 series of measurements (whose values span 1.2 eV). Nitrogen moves the valence edge, and this design may miss by another amount.", "quench_ps": 13.8, "partly_crystallised": false, "strongest_bragg_peak_of_the_cations": 0.229, "barriers_ev": {"electrons": 1.88, "holes": 0.526}, "r2scan_gap_at_one_k_point_ev": 1.603, "largest_force_left_ev_angstrom": 0.117, "structure_from_learned_potential": {"lattice_angstrom": [[9.567, 5.524, 0.0], [-9.567, 5.524, 0.0], [0.0, 0.0, 47.47]], "sites_fractional": [["Ga", 0.0054, 0.5045, 0.5887], ["Ga", 0.1689, 0.8391, 0.5917], ["Ga", 0.9979, 0.998, 0.5882], ["Ga", 0.1697, 0.332, 0.5899], ["Ga", 0.3337, 0.6678, 0.5932], ["Ga", 0.3375, 0.1701, 0.5884], ["Ga", 0.5025, 0.4993, 0.5937], ["Ga", 0.6644, 0.83, 0.5911], ["Ga", 0.5034, 0.0064, 0.5931], ["Ga", 0.6759, 0.3421, 0.587], ["Ga", 0.8425, 0.6719, 0.5934], ["Ga", 0.8415, 0.1727, 0.5921], ["N", 0.1735, 0.6737, 0.5782], ["N", 0.3365, 0.0033, 0.5777], ["N", 0.1697, 0.1675, 0.5766], ["N", 0.3355, 0.5022, 0.5788], ["N", 0.4976, 0.8366, 0.579], ["N", 0.5028, 0.3378, 0.5765], ["N", 0.6705, 0.6634, 0.5789], ["N", 0.8284, 0.9996, 0.5774], ["N", 0.6728, 0.1693, 0.5779], ["N", 0.8413, 0.5084, 0.5765], ["N", 0.0031, 0.835, 0.5767], ["N", 0.0074, 0.3371, 0.5763], ["Ga", 0.1686, 0.6682, 0.5367], ["Ga", 0.3338, 0.9998, 0.5364], ["Ga", 0.167, 0.1668, 0.5355], ["Ga", 0.3341, 0.5009, 0.537], ["Ga", 0.4993, 0.8339, 0.5372], ["Ga", 0.5001, 0.3349, 0.5357], ["Ga", 0.6676, 0.6655, 0.5373], ["Ga", 0.8317, 0.9999, 0.5364], ["Ga", 0.6675, 0.1658, 0.5366], ["Ga", 0.8348, 0.5024, 0.5357], ["Ga", 0.0, 0.8325, 0.5362], ["Ga", 0.0006, 0.3333, 0.5357], ["N", 0.0, 0.5, 0.5229], ["N", 0.1667, 0.8333, 0.5229], ["N", 0.0, 0.0, 0.5229], ["N", 0.1667, 0.3333, 0.5229], ["N", 0.3333, 0.6667, 0.5229], ["N", 0.3333, 0.1667, 0.5229], ["N", 0.5, 0.5, 0.5229], ["N", 0.6667, 0.8333, 0.5229], ["N", 0.5, 0.0, 0.5229], ["N", 0.6667, 0.3333, 0.5229], ["N", 0.8333, 0.6667, 0.5229], ["N", 0.8333, 0.1667, 0.5229], ["Ga", 0.0, 0.5, 0.4816], ["Ga", 0.1667, 0.8333, 0.4816], ["Ga", 0.0, 0.0, 0.4816], ["Ga", 0.1667, 0.3333, 0.4816], ["Ga", 0.3333, 0.6667, 0.4816], ["Ga", 0.3333, 0.1667, 0.4816], ["Ga", 0.5, 0.5, 0.4816], ["Ga", 0.6667, 0.8333, 0.4816], ["Ga", 0.5, 0.0, 0.4816], ["Ga", 0.6667, 0.3333, 0.4816], ["Ga", 0.8333, 0.6667, 0.4816], ["Ga", 0.8333, 0.1667, 0.4816], ["N", 0.1667, 0.6667, 0.4681], ["N", 0.3333, 1.0, 0.4681], ["N", 0.1667, 0.1667, 0.4681], ["N", 0.3333, 0.5, 0.4681], ["N", 0.5, 0.8333, 0.4681], ["N", 0.5, 0.3333, 0.4681], ["N", 0.6667, 0.6667, 0.4681], ["N", 0.8333, 1.0, 0.4681], ["N", 0.6667, 0.1667, 0.4681], ["N", 0.8333, 0.5, 0.4681], ["N", 0.0, 0.8333, 0.4681], ["N", 1.0, 0.3333, 0.4681], ["Ga", 0.1667, 0.6667, 0.4269], ["Ga", 0.3333, 1.0, 0.4269], ["Ga", 0.1667, 0.1667, 0.4269], ["Ga", 0.3333, 0.5, 0.4269], ["Ga", 0.5, 0.8333, 0.4269], ["Ga", 0.5, 0.3333, 0.4269], ["Ga", 0.6667, 0.6667, 0.4269], ["Ga", 0.8333, 1.0, 0.4269], ["Ga", 0.6667, 0.1667, 0.4269], ["Ga", 0.8333, 0.5, 0.4269], ["Ga", 0.0, 0.8333, 0.4269], ["Ga", 1.0, 0.3333, 0.4269], ["N", 0.0, 0.5, 0.4134], ["N", 0.1667, 0.8333, 0.4134], ["N", 0.0, 0.0, 0.4134], ["N", 0.1667, 0.3333, 0.4134], ["N", 0.3333, 0.6667, 0.4134], ["N", 0.3333, 0.1667, 0.4134], ["N", 0.5, 0.5, 0.4134], ["N", 0.6667, 0.8333, 0.4134], ["N", 0.5, 0.0, 0.4134], ["N", 0.6667, 0.3333, 0.4134], ["N", 0.8333, 0.6667, 0.4134], ["N", 0.8333, 0.1667, 0.4134], ["Ga", 0.0, 0.5, 0.3722], ["Ga", 0.1667, 0.8333, 0.3722], ["Ga", 0.0, 0.0, 0.3722], ["Ga", 0.1667, 0.3333, 0.3722], ["Ga", 0.3333, 0.6667, 0.3722], ["Ga", 0.3333, 0.1667, 0.3722], ["Ga", 0.5, 0.5, 0.3722], ["Ga", 0.6667, 0.8333, 0.3722], ["Ga", 0.5, 0.0, 0.3722], ["Ga", 0.6667, 0.3333, 0.3722], ["Ga", 0.8333, 0.6667, 0.3722], ["Ga", 0.8333, 0.1667, 0.3722], ["N", 0.1667, 0.6667, 0.3587], ["N", 0.3333, 1.0, 0.3587], ["N", 0.1667, 0.1667, 0.3587], ["N", 0.3333, 0.5, 0.3587], ["N", 0.5, 0.8333, 0.3587], ["N", 0.5, 0.3333, 0.3587], ["N", 0.6667, 0.6667, 0.3587], ["N", 0.8333, 1.0, 0.3587], ["N", 0.6667, 0.1667, 0.3587], ["N", 0.8333, 0.5, 0.3587], ["N", 0.0, 0.8333, 0.3587], ["N", 1.0, 0.3333, 0.3587], ["H", 0.3333, 1.0, 0.3372], ["H", 0.1667, 0.1667, 0.3372], ["H", 0.3333, 0.5, 0.3372], ["H", 0.5, 0.8333, 0.3372], ["H", 0.6667, 0.6667, 0.3372], ["H", 0.6667, 0.1667, 0.3372], ["H", 0.8333, 0.5, 0.3372], ["H", 0.0, 0.8333, 0.3372], ["H", 1.0, 0.3333, 0.3372], ["Ga", 0.9972, 0.4923, 0.0011], ["Ga", 0.1609, 0.8368, 0.9974], ["Ga", 0.9988, 0.0005, 0.0025], ["Ga", 0.1668, 0.3315, 0.9998], ["Ga", 0.3309, 0.6738, 0.9977], ["Ga", 0.3345, 0.165, 0.0024], ["Ga", 0.4977, 0.4988, 0.0009], ["Ga", 0.6649, 0.8282, 0.0033], ["Ga", 0.4993, 0.9985, 0.0002], ["Ga", 0.6669, 0.3311, 0.0], ["Ga", 0.8267, 0.6636, 1.0], ["Ga", 0.8283, 0.1595, 0.0029], ["N", 0.1593, 0.6662, 0.0113], ["N", 0.3305, 0.9945, 0.0132], ["N", 0.1651, 0.1651, 0.0146], ["N", 0.3301, 0.5057, 0.0128], ["N", 0.498, 0.8323, 0.0134], ["N", 0.5028, 0.3333, 0.0144], ["N", 0.6627, 0.6606, 0.0149], ["N", 0.8337, 0.9961, 0.016], ["N", 0.6625, 0.1635, 0.0152], ["N", 0.8349, 0.4995, 0.013], ["N", 0.9953, 0.831, 0.0129], ["N", 0.9986, 0.3293, 0.0134], ["Ga", 0.1662, 0.6671, 0.0538], ["Ga", 0.3331, 0.9989, 0.0545], ["Ga", 0.1665, 0.1668, 0.0553], ["Ga", 0.3332, 0.5016, 0.0541], ["Ga", 0.4992, 0.8332, 0.0547], ["Ga", 0.5012, 0.3338, 0.055], ["Ga", 0.6662, 0.6652, 0.0554], ["Ga", 0.8337, 0.9996, 0.0561], ["Ga", 0.6655, 0.1662, 0.0553], ["Ga", 0.8332, 0.4997, 0.0546], ["Ga", 0.9997, 0.8327, 0.0545], ["Ga", 0.0004, 0.3329, 0.055], ["N", 0.0, 0.5, 0.0682], ["N", 0.1667, 0.8333, 0.0682], ["N", 0.0, 0.0, 0.0682], ["N", 0.1667, 0.3333, 0.0682], ["N", 0.3333, 0.6667, 0.0682], ["N", 0.3333, 0.1667, 0.0682], ["N", 0.5, 0.5, 0.0682], ["N", 0.6667, 0.8333, 0.0682], ["N", 0.5, 0.0, 0.0682], ["N", 0.6667, 0.3333, 0.0682], ["N", 0.8333, 0.6667, 0.0682], ["N", 0.8333, 0.1667, 0.0682], ["Ga", 0.0, 0.5, 0.1094], ["Ga", 0.1667, 0.8333, 0.1094], ["Ga", 0.0, 0.0, 0.1094], ["Ga", 0.1667, 0.3333, 0.1094], ["Ga", 0.3333, 0.6667, 0.1094], ["Ga", 0.3333, 0.1667, 0.1094], ["Ga", 0.5, 0.5, 0.1094], ["Ga", 0.6667, 0.8333, 0.1094], ["Ga", 0.5, 0.0, 0.1094], ["Ga", 0.6667, 0.3333, 0.1094], ["Ga", 0.8333, 0.6667, 0.1094], ["Ga", 0.8333, 0.1667, 0.1094], ["N", 0.1667, 0.6667, 0.1229], ["N", 0.3333, 1.0, 0.1229], ["N", 0.1667, 0.1667, 0.1229], ["N", 0.3333, 0.5, 0.1229], ["N", 0.5, 0.8333, 0.1229], ["N", 0.5, 0.3333, 0.1229], ["N", 0.6667, 0.6667, 0.1229], ["N", 0.8333, 1.0, 0.1229], ["N", 0.6667, 0.1667, 0.1229], ["N", 0.8333, 0.5, 0.1229], ["N", 0.0, 0.8333, 0.1229], ["N", 1.0, 0.3333, 0.1229], ["Ga", 0.1667, 0.6667, 0.1641], ["Ga", 0.3333, 1.0, 0.1641], ["Ga", 0.1667, 0.1667, 0.1641], ["Ga", 0.3333, 0.5, 0.1641], ["Ga", 0.5, 0.8333, 0.1641], ["Ga", 0.5, 0.3333, 0.1641], ["Ga", 0.6667, 0.6667, 0.1641], ["Ga", 0.8333, 1.0, 0.1641], ["Ga", 0.6667, 0.1667, 0.1641], ["Ga", 0.8333, 0.5, 0.1641], ["Ga", 0.0, 0.8333, 0.1641], ["Ga", 1.0, 0.3333, 0.1641], ["N", 0.0, 0.5, 0.1776], ["N", 0.1667, 0.8333, 0.1776], ["N", 0.0, 0.0, 0.1776], ["N", 0.1667, 0.3333, 0.1776], ["N", 0.3333, 0.6667, 0.1776], ["N", 0.3333, 0.1667, 0.1776], ["N", 0.5, 0.5, 0.1776], ["N", 0.6667, 0.8333, 0.1776], ["N", 0.5, 0.0, 0.1776], ["N", 0.6667, 0.3333, 0.1776], ["N", 0.8333, 0.6667, 0.1776], ["N", 0.8333, 0.1667, 0.1776], ["Ga", 0.0, 0.5, 0.2188], ["Ga", 0.1667, 0.8333, 0.2188], ["Ga", 0.0, 0.0, 0.2188], ["Ga", 0.1667, 0.3333, 0.2188], ["Ga", 0.3333, 0.6667, 0.2188], ["Ga", 0.3333, 0.1667, 0.2188], ["Ga", 0.5, 0.5, 0.2188], ["Ga", 0.6667, 0.8333, 0.2188], ["Ga", 0.5, 0.0, 0.2188], ["Ga", 0.6667, 0.3333, 0.2188], ["Ga", 0.8333, 0.6667, 0.2188], ["Ga", 0.8333, 0.1667, 0.2188], ["N", 0.1667, 0.6667, 0.2323], ["N", 0.3333, 1.0, 0.2323], ["N", 0.1667, 0.1667, 0.2323], ["N", 0.3333, 0.5, 0.2323], ["N", 0.5, 0.8333, 0.2323], ["N", 0.5, 0.3333, 0.2323], ["N", 0.6667, 0.6667, 0.2323], ["N", 0.8333, 1.0, 0.2323], ["N", 0.6667, 0.1667, 0.2323], ["N", 0.8333, 0.5, 0.2323], ["N", 0.0, 0.8333, 0.2323], ["N", 1.0, 0.3333, 0.2323], ["H", 0.3333, 1.0, 0.2538], ["H", 0.1667, 0.1667, 0.2538], ["H", 0.3333, 0.5, 0.2538], ["H", 0.5, 0.8333, 0.2538], ["H", 0.6667, 0.6667, 0.2538], ["H", 0.6667, 0.1667, 0.2538], ["H", 0.8333, 0.5, 0.2538], ["H", 0.0, 0.8333, 0.2538], ["H", 1.0, 0.3333, 0.2538], ["Si", 0.0599, 0.9346, 0.9381], ["O", 0.1683, 0.8485, 0.6303], ["Si", 0.3412, 0.3281, 0.9522], ["O", 0.6755, 0.686, 0.9143], ["Si", 0.9053, 0.8023, 0.7774], ["O", 0.3709, 0.306, 0.9191], ["O", 0.6133, 0.4026, 0.8479], ["O", 0.8868, 0.6931, 0.6312], ["N", 0.1823, 0.7382, 0.9067], ["O", 0.3283, 0.2802, 0.6793], ["N", 0.3655, 0.8001, 0.6792], ["Si", 0.1169, 0.7071, 0.7713], ["O", 0.0237, 0.8793, 0.6738], ["Si", 0.6585, 0.6622, 0.6978], ["N", 0.7668, 0.9659, 0.9171], ["O", 0.0162, 0.5048, 0.627], ["O", 0.7912, 0.8127, 0.7046], ["O", 0.0048, 0.761, 0.7598], ["Si", 0.7962, 0.6655, 0.9292], ["O", 0.6936, 0.8428, 0.8672], ["N", 0.1586, 0.8829, 0.9576], ["Si", 0.2735, 0.1914, 0.8024], ["O", 0.1621, 0.0897, 0.7178], ["N", 0.7903, 0.1067, 0.9652], ["Ta", 0.0786, 0.6055, 0.8767], ["N", 0.7028, 0.2381, 0.8265], ["Si", 0.9879, 0.6813, 0.8267], ["O", 0.9689, 0.4475, 0.8987], ["O", 0.8243, 0.1219, 0.8705], ["O", 0.4321, 0.2383, 0.7283], ["N", 0.9097, 0.2138, 0.6299], ["N", 0.1713, 0.0486, 0.8245], ["O", 0.7485, 0.6929, 0.7681], ["N", 0.9016, 0.5395, 0.8485], ["O", 0.3738, 0.0403, 0.9122], ["N", 0.3812, 0.9913, 0.8302], ["N", 0.5363, 0.6871, 0.6793], ["O", 0.1814, 0.2736, 0.6319], ["O", 0.6149, 0.7776, 0.6275], ["Si", 0.8335, 0.1353, 0.9041], ["O", 0.6114, 0.989, 0.6871], ["N", 0.2509, 0.6655, 0.7612], ["O", 0.1171, 0.3657, 0.7456], ["O", 0.499, 0.6373, 0.7769], ["Ta", 0.3454, 0.5643, 0.8866], ["O", 0.623, 0.2311, 0.7659], ["N", 0.8652, 0.2337, 0.7758], ["N", 0.5179, 0.8093, 0.7299], ["O", 0.3255, 0.0331, 0.6904], ["Ta", 0.8333, 0.3991, 0.9297], ["O", 0.2337, 0.8738, 0.7797], ["O", 0.3302, 0.1864, 0.9648], ["O", 0.4862, 0.7418, 0.9009], ["Si", 0.4912, 0.6502, 0.6442], ["O", 0.6714, 0.3548, 0.6256], ["N", 0.2245, 0.5789, 0.8622], ["N", 0.9857, 0.1163, 0.6762], ["O", 0.0749, 0.6488, 0.8039], ["Si", 0.3748, 0.9916, 0.7933], ["O", 0.8611, 0.3729, 0.6708], ["O", 0.7518, 0.3922, 0.7261], ["Ta", 0.0059, 0.1784, 0.7628], ["N", 0.7071, 0.3112, 0.9622], ["Ta", 0.7226, 0.3954, 0.6879], ["Si", 0.4934, 0.261, 0.7601], ["Si", 0.5169, 0.8177, 0.695], ["Si", 0.7524, 0.4085, 0.8318], ["O", 0.2263, 0.4729, 0.9165], ["O", 0.1062, 0.7852, 0.8526], ["N", 0.9257, 0.7812, 0.8137], ["Si", 0.7913, 0.9891, 0.8507], ["O", 0.9401, 0.0019, 0.8449], ["N", 0.5, 0.055, 0.6319], ["Ta", 0.8264, 0.3897, 0.7647], ["Ta", 0.4577, 0.9988, 0.6713], ["N", 0.1855, 0.3242, 0.9605], ["O", 0.8083, 0.6406, 0.962], ["O", 0.1779, 0.2349, 0.785], ["O", 0.1853, 0.5721, 0.7077], ["O", 0.3641, 0.3168, 0.8248], ["O", 0.0044, 0.4297, 0.9527], ["N", 0.3789, 0.1478, 0.7845], ["Si", 0.5396, 0.2236, 0.6391], ["Si", 0.0964, 0.3626, 0.9369], ["O", 0.3203, 0.7422, 0.9617], ["N", 0.5635, 0.2327, 0.6747], ["Ta", 0.2938, 0.8563, 0.9355], ["Si", 0.4507, 0.3496, 0.8533], ["Si", 0.3197, 0.1503, 0.9077], ["O", 0.3581, 0.1899, 0.8726], ["O", 0.3863, 0.2181, 0.6299], ["Si", 0.994, 0.9581, 0.817], ["O", 0.7263, 0.9937, 0.821], ["N", 0.46, 0.4863, 0.6347], ["Si", 0.6582, 0.8103, 0.9004], ["O", 0.3385, 0.6466, 0.635], ["O", 0.6938, 0.8238, 0.9656], ["Ta", 0.4509, 0.7748, 0.765], ["N", 0.9509, 0.9795, 0.7835], ["O", 0.0559, 0.6708, 0.6705], ["N", 0.7325, 0.2022, 0.917], ["N", 0.5073, 0.9606, 0.7841], ["Si", 0.9652, 0.368, 0.6468], ["O", 0.9401, 0.8069, 0.9201], ["O", 0.1118, 0.4222, 0.6643], ["O", 0.1511, 0.0547, 0.9143], ["Si", 0.3384, 0.3247, 0.6463], ["Si", 0.59, 0.5814, 0.7599], ["Ta", 0.9772, 0.9844, 0.6995], ["Si", 0.1435, 0.5226, 0.7401], ["Si", 0.8028, 0.9709, 0.9521], ["O", 0.9887, 0.0078, 0.6259], ["Si", 0.0074, 0.143, 0.642], ["O", 0.7894, 0.4667, 0.7978], ["O", 0.4263, 0.4633, 0.8706], ["O", 0.9242, 0.0682, 0.7327], ["Ta", 0.1927, 0.6217, 0.6694], ["Ta", 0.2516, 0.986, 0.8524], ["O", 0.4728, 0.4714, 0.963], ["Si", 0.027, 0.7781, 0.6496], ["O", 0.783, 0.5255, 0.9147], ["O", 0.9915, 0.2284, 0.9172], ["O", 0.5775, 0.5783, 0.7263], ["O", 0.702, 0.5543, 0.6829], ["Si", 0.3144, 0.1637, 0.7034], ["O", 0.5108, 0.0208, 0.9595], ["O", 0.9685, 0.9885, 0.9594], ["N", 0.0031, 0.5325, 0.7528], ["Si", 0.6696, 0.146, 0.9511], ["O", 0.5411, 0.4214, 0.7695], ["Ta", 0.6904, 0.117, 0.7989]]}, "structure_after_r2scan": {"lattice_angstrom": [[9.567, 5.524, 0.0], [-9.567, 5.524, 0.0], [0.0, 0.0, 47.47]], "sites_fractional": [["Ga", 0.0047, 0.503, 0.5883], ["Ga", 0.1686, 0.8385, 0.5917], ["Ga", 0.9985, 0.9979, 0.5883], ["Ga", 0.1702, 0.3315, 0.5904], ["Ga", 0.3342, 0.6673, 0.5935], ["Ga", 0.3378, 0.1696, 0.5888], ["Ga", 0.5023, 0.4991, 0.5937], ["Ga", 0.6647, 0.8293, 0.5911], ["Ga", 0.504, 0.0062, 0.5932], ["Ga", 0.6755, 0.3416, 0.587], ["Ga", 0.8426, 0.6714, 0.5932], ["Ga", 0.8421, 0.1723, 0.5922], ["N", 0.1736, 0.6731, 0.5783], ["N", 0.337, 0.0032, 0.5778], ["N", 0.1705, 0.1673, 0.5766], ["N", 0.3356, 0.5019, 0.5788], ["N", 0.498, 0.8363, 0.579], ["N", 0.5025, 0.3374, 0.5765], ["N", 0.6705, 0.6629, 0.5787], ["N", 0.8288, 0.9992, 0.5775], ["N", 0.6734, 0.1693, 0.5778], ["N", 0.8408, 0.5079, 0.5762], ["N", 0.0032, 0.835, 0.5765], ["N", 0.0082, 0.3363, 0.5762], ["Ga", 0.1688, 0.6683, 0.5369], ["Ga", 0.3338, 0.9998, 0.5366], ["Ga", 0.1672, 0.167, 0.5357], ["Ga", 0.3338, 0.5007, 0.5371], ["Ga", 0.4992, 0.8339, 0.5374], ["Ga", 0.5, 0.3349, 0.5359], ["Ga", 0.6675, 0.6654, 0.5374], ["Ga", 0.8316, 0.9999, 0.5366], ["Ga", 0.6676, 0.1657, 0.5367], ["Ga", 0.8347, 0.5024, 0.5358], ["Ga", 0.0, 0.8325, 0.5362], ["Ga", 0.0009, 0.3332, 0.5358], ["N", 0.0, 0.5, 0.5229], ["N", 0.1667, 0.8333, 0.5229], ["N", 0.0, 0.0, 0.5229], ["N", 0.1667, 0.3333, 0.5229], ["N", 0.3333, 0.6667, 0.5229], ["N", 0.3333, 0.1667, 0.5229], ["N", 0.5, 0.5, 0.5229], ["N", 0.6667, 0.8333, 0.5229], ["N", 0.5, 0.0, 0.5229], ["N", 0.6667, 0.3333, 0.5229], ["N", 0.8333, 0.6667, 0.5229], ["N", 0.8333, 0.1667, 0.5229], ["Ga", 0.0, 0.5, 0.4816], ["Ga", 0.1667, 0.8333, 0.4816], ["Ga", 0.0, 0.0, 0.4816], ["Ga", 0.1667, 0.3333, 0.4816], ["Ga", 0.3333, 0.6667, 0.4816], ["Ga", 0.3333, 0.1667, 0.4816], ["Ga", 0.5, 0.5, 0.4816], ["Ga", 0.6667, 0.8333, 0.4816], ["Ga", 0.5, 0.0, 0.4816], ["Ga", 0.6667, 0.3333, 0.4816], ["Ga", 0.8333, 0.6667, 0.4816], ["Ga", 0.8333, 0.1667, 0.4816], ["N", 0.1667, 0.6667, 0.4681], ["N", 0.3333, 1.0, 0.4681], ["N", 0.1667, 0.1667, 0.4681], ["N", 0.3333, 0.5, 0.4681], ["N", 0.5, 0.8333, 0.4681], ["N", 0.5, 0.3333, 0.4681], ["N", 0.6667, 0.6667, 0.4681], ["N", 0.8333, 1.0, 0.4681], ["N", 0.6667, 0.1667, 0.4681], ["N", 0.8333, 0.5, 0.4681], ["N", 0.0, 0.8333, 0.4681], ["N", 1.0, 0.3333, 0.4681], ["Ga", 0.1667, 0.6667, 0.4269], ["Ga", 0.3333, 1.0, 0.4269], ["Ga", 0.1667, 0.1667, 0.4269], ["Ga", 0.3333, 0.5, 0.4269], ["Ga", 0.5, 0.8333, 0.4269], ["Ga", 0.5, 0.3333, 0.4269], ["Ga", 0.6667, 0.6667, 0.4269], ["Ga", 0.8333, 1.0, 0.4269], ["Ga", 0.6667, 0.1667, 0.4269], ["Ga", 0.8333, 0.5, 0.4269], ["Ga", 0.0, 0.8333, 0.4269], ["Ga", 1.0, 0.3333, 0.4269], ["N", 0.0, 0.5, 0.4134], ["N", 0.1667, 0.8333, 0.4134], ["N", 0.0, 0.0, 0.4134], ["N", 0.1667, 0.3333, 0.4134], ["N", 0.3333, 0.6667, 0.4134], ["N", 0.3333, 0.1667, 0.4134], ["N", 0.5, 0.5, 0.4134], ["N", 0.6667, 0.8333, 0.4134], ["N", 0.5, 0.0, 0.4134], ["N", 0.6667, 0.3333, 0.4134], ["N", 0.8333, 0.6667, 0.4134], ["N", 0.8333, 0.1667, 0.4134], ["Ga", 0.0, 0.5, 0.3722], ["Ga", 0.1667, 0.8333, 0.3722], ["Ga", 0.0, 0.0, 0.3722], ["Ga", 0.1667, 0.3333, 0.3722], ["Ga", 0.3333, 0.6667, 0.3722], ["Ga", 0.3333, 0.1667, 0.3722], ["Ga", 0.5, 0.5, 0.3722], ["Ga", 0.6667, 0.8333, 0.3722], ["Ga", 0.5, 0.0, 0.3722], ["Ga", 0.6667, 0.3333, 0.3722], ["Ga", 0.8333, 0.6667, 0.3722], ["Ga", 0.8333, 0.1667, 0.3722], ["N", 0.1667, 0.6667, 0.3587], ["N", 0.3333, 1.0, 0.3587], ["N", 0.1667, 0.1667, 0.3587], ["N", 0.3333, 0.5, 0.3587], ["N", 0.5, 0.8333, 0.3587], ["N", 0.5, 0.3333, 0.3587], ["N", 0.6667, 0.6667, 0.3587], ["N", 0.8333, 1.0, 0.3587], ["N", 0.6667, 0.1667, 0.3587], ["N", 0.8333, 0.5, 0.3587], ["N", 0.0, 0.8333, 0.3587], ["N", 1.0, 0.3333, 0.3587], ["H", 0.3333, 1.0, 0.3372], ["H", 0.1667, 0.1667, 0.3372], ["H", 0.3333, 0.5, 0.3372], ["H", 0.5, 0.8333, 0.3372], ["H", 0.6667, 0.6667, 0.3372], ["H", 0.6667, 0.1667, 0.3372], ["H", 0.8333, 0.5, 0.3372], ["H", 0.0, 0.8333, 0.3372], ["H", 1.0, 0.3333, 0.3372], ["Ga", 0.9972, 0.4919, 0.9997], ["Ga", 0.1596, 0.8364, 0.9969], ["Ga", 0.9979, 0.0002, 0.002], ["Ga", 0.165, 0.3315, 0.9998], ["Ga", 0.3297, 0.674, 0.9972], ["Ga", 0.3334, 0.1653, 0.002], ["Ga", 0.4956, 0.4983, 0.0004], ["Ga", 0.6643, 0.8276, 0.0028], ["Ga", 0.4984, 0.9986, 0.9999], ["Ga", 0.6656, 0.331, 0.9999], ["Ga", 0.8258, 0.662, 0.9994], ["Ga", 0.8269, 0.1593, 0.0026], ["N", 0.1587, 0.6663, 0.0112], ["N", 0.3297, 0.9948, 0.0129], ["N", 0.1639, 0.1647, 0.0145], ["N", 0.3291, 0.5058, 0.0128], ["N", 0.4977, 0.8324, 0.0131], ["N", 0.5015, 0.3335, 0.0143], ["N", 0.6621, 0.6599, 0.0145], ["N", 0.833, 0.9957, 0.0157], ["N", 0.6615, 0.1632, 0.0151], ["N", 0.8349, 0.4992, 0.0127], ["N", 0.9939, 0.8305, 0.0126], ["N", 0.9972, 0.3292, 0.0134], ["Ga", 0.1658, 0.6669, 0.0536], ["Ga", 0.333, 0.9989, 0.0543], ["Ga", 0.1662, 0.1667, 0.0552], ["Ga", 0.3331, 0.5017, 0.054], ["Ga", 0.4991, 0.8332, 0.0545], ["Ga", 0.501, 0.3339, 0.0549], ["Ga", 0.6661, 0.6651, 0.0551], ["Ga", 0.8337, 0.9996, 0.0559], ["Ga", 0.6652, 0.1661, 0.0553], ["Ga", 0.8337, 0.4998, 0.0543], ["Ga", 0.9994, 0.8326, 0.0543], ["Ga", 0.0002, 0.3332, 0.0548], ["N", 0.0, 0.5, 0.0682], ["N", 0.1667, 0.8333, 0.0682], ["N", 0.0, 0.0, 0.0682], ["N", 0.1667, 0.3333, 0.0682], ["N", 0.3333, 0.6667, 0.0682], ["N", 0.3333, 0.1667, 0.0682], ["N", 0.5, 0.5, 0.0682], ["N", 0.6667, 0.8333, 0.0682], ["N", 0.5, 0.0, 0.0682], ["N", 0.6667, 0.3333, 0.0682], ["N", 0.8333, 0.6667, 0.0682], ["N", 0.8333, 0.1667, 0.0682], ["Ga", 0.0, 0.5, 0.1094], ["Ga", 0.1667, 0.8333, 0.1094], ["Ga", 0.0, 0.0, 0.1094], ["Ga", 0.1667, 0.3333, 0.1094], ["Ga", 0.3333, 0.6667, 0.1094], ["Ga", 0.3333, 0.1667, 0.1094], ["Ga", 0.5, 0.5, 0.1094], ["Ga", 0.6667, 0.8333, 0.1094], ["Ga", 0.5, 0.0, 0.1094], ["Ga", 0.6667, 0.3333, 0.1094], ["Ga", 0.8333, 0.6667, 0.1094], ["Ga", 0.8333, 0.1667, 0.1094], ["N", 0.1667, 0.6667, 0.1229], ["N", 0.3333, 1.0, 0.1229], ["N", 0.1667, 0.1667, 0.1229], ["N", 0.3333, 0.5, 0.1229], ["N", 0.5, 0.8333, 0.1229], ["N", 0.5, 0.3333, 0.1229], ["N", 0.6667, 0.6667, 0.1229], ["N", 0.8333, 1.0, 0.1229], ["N", 0.6667, 0.1667, 0.1229], ["N", 0.8333, 0.5, 0.1229], ["N", 0.0, 0.8333, 0.1229], ["N", 1.0, 0.3333, 0.1229], ["Ga", 0.1667, 0.6667, 0.1641], ["Ga", 0.3333, 1.0, 0.1641], ["Ga", 0.1667, 0.1667, 0.1641], ["Ga", 0.3333, 0.5, 0.1641], ["Ga", 0.5, 0.8333, 0.1641], ["Ga", 0.5, 0.3333, 0.1641], ["Ga", 0.6667, 0.6667, 0.1641], ["Ga", 0.8333, 1.0, 0.1641], ["Ga", 0.6667, 0.1667, 0.1641], ["Ga", 0.8333, 0.5, 0.1641], ["Ga", 0.0, 0.8333, 0.1641], ["Ga", 1.0, 0.3333, 0.1641], ["N", 0.0, 0.5, 0.1776], ["N", 0.1667, 0.8333, 0.1776], ["N", 0.0, 0.0, 0.1776], ["N", 0.1667, 0.3333, 0.1776], ["N", 0.3333, 0.6667, 0.1776], ["N", 0.3333, 0.1667, 0.1776], ["N", 0.5, 0.5, 0.1776], ["N", 0.6667, 0.8333, 0.1776], ["N", 0.5, 0.0, 0.1776], ["N", 0.6667, 0.3333, 0.1776], ["N", 0.8333, 0.6667, 0.1776], ["N", 0.8333, 0.1667, 0.1776], ["Ga", 0.0, 0.5, 0.2188], ["Ga", 0.1667, 0.8333, 0.2188], ["Ga", 0.0, 0.0, 0.2188], ["Ga", 0.1667, 0.3333, 0.2188], ["Ga", 0.3333, 0.6667, 0.2188], ["Ga", 0.3333, 0.1667, 0.2188], ["Ga", 0.5, 0.5, 0.2188], ["Ga", 0.6667, 0.8333, 0.2188], ["Ga", 0.5, 0.0, 0.2188], ["Ga", 0.6667, 0.3333, 0.2188], ["Ga", 0.8333, 0.6667, 0.2188], ["Ga", 0.8333, 0.1667, 0.2188], ["N", 0.1667, 0.6667, 0.2323], ["N", 0.3333, 1.0, 0.2323], ["N", 0.1667, 0.1667, 0.2323], ["N", 0.3333, 0.5, 0.2323], ["N", 0.5, 0.8333, 0.2323], ["N", 0.5, 0.3333, 0.2323], ["N", 0.6667, 0.6667, 0.2323], ["N", 0.8333, 1.0, 0.2323], ["N", 0.6667, 0.1667, 0.2323], ["N", 0.8333, 0.5, 0.2323], ["N", 0.0, 0.8333, 0.2323], ["N", 1.0, 0.3333, 0.2323], ["H", 0.3333, 1.0, 0.2538], ["H", 0.1667, 0.1667, 0.2538], ["H", 0.3333, 0.5, 0.2538], ["H", 0.5, 0.8333, 0.2538], ["H", 0.6667, 0.6667, 0.2538], ["H", 0.6667, 0.1667, 0.2538], ["H", 0.8333, 0.5, 0.2538], ["H", 0.0, 0.8333, 0.2538], ["H", 1.0, 0.3333, 0.2538], ["Si", 0.0555, 0.9314, 0.9376], ["O", 0.1654, 0.8507, 0.6301], ["Si", 0.336, 0.3286, 0.9521], ["O", 0.669, 0.6873, 0.9144], ["Si", 0.8971, 0.7997, 0.7778], ["O", 0.3611, 0.3057, 0.9188], ["O", 0.6053, 0.4027, 0.8484], ["O", 0.8853, 0.6949, 0.6308], ["N", 0.1858, 0.7499, 0.9057], ["O", 0.3268, 0.2774, 0.6792], ["N", 0.364, 0.7991, 0.6791], ["Si", 0.1076, 0.7043, 0.7714], ["O", 0.0206, 0.8791, 0.674], ["Si", 0.6558, 0.6603, 0.6984], ["N", 0.7634, 0.9683, 0.9169], ["O", 0.0052, 0.4997, 0.6263], ["O", 0.7881, 0.8109, 0.7052], ["O", 0.9946, 0.7573, 0.7596], ["Si", 0.7887, 0.6635, 0.9287], ["O", 0.6865, 0.8421, 0.8673], ["N", 0.1551, 0.8818, 0.957], ["Si", 0.2647, 0.1884, 0.803], ["O", 0.1592, 0.0873, 0.7179], ["N", 0.7894, 0.1078, 0.9648], ["Ta", 0.0747, 0.6104, 0.8769], ["N", 0.6931, 0.2372, 0.8261], ["Si", 0.9786, 0.6764, 0.8268], ["O", 0.9669, 0.4542, 0.9002], ["O", 0.8183, 0.1226, 0.8705], ["O", 0.43, 0.2396, 0.7284], ["N", 0.9109, 0.2131, 0.6299], ["N", 0.1637, 0.0464, 0.8252], ["O", 0.7394, 0.6922, 0.7686], ["N", 0.8946, 0.5362, 0.8489], ["O", 0.3738, 0.0458, 0.9133], ["N", 0.3718, 0.9889, 0.8302], ["N", 0.5353, 0.6859, 0.6794], ["O", 0.1823, 0.2709, 0.6315], ["O", 0.6142, 0.7749, 0.6273], ["Si", 0.8301, 0.1383, 0.9041], ["O", 0.6109, 0.9847, 0.6873], ["N", 0.2406, 0.6637, 0.7603], ["O", 0.1089, 0.3614, 0.7456], ["O", 0.4868, 0.6337, 0.7766], ["Ta", 0.3397, 0.5673, 0.887], ["O", 0.6156, 0.2302, 0.7662], ["N", 0.8571, 0.2311, 0.7761], ["N", 0.5102, 0.8057, 0.7303], ["O", 0.3259, 0.0339, 0.6905], ["Ta", 0.8278, 0.4036, 0.9298], ["O", 0.2245, 0.8709, 0.7799], ["O", 0.3275, 0.1878, 0.9646], ["O", 0.4804, 0.7472, 0.901], ["Si", 0.4902, 0.6491, 0.6444], ["O", 0.6709, 0.3528, 0.6253], ["N", 0.2176, 0.5802, 0.8625], ["N", 0.9877, 0.1163, 0.6765], ["O", 0.0666, 0.6452, 0.8041], ["Si", 0.3657, 0.9893, 0.7932], ["O", 0.8636, 0.3736, 0.6714], ["O", 0.7494, 0.386, 0.7264], ["Ta", 0.9976, 0.1754, 0.7634], ["N", 0.7003, 0.3098, 0.962], ["Ta", 0.725, 0.3969, 0.6886], ["Si", 0.4861, 0.2601, 0.7608], ["Si", 0.513, 0.8144, 0.6955], ["Si", 0.7437, 0.4072, 0.8323], ["O", 0.2207, 0.4768, 0.917], ["O", 0.0983, 0.7814, 0.8524], ["N", 0.9194, 0.7791, 0.8139], ["Si", 0.784, 0.9884, 0.8509], ["O", 0.932, 0.0004, 0.845], ["N", 0.501, 0.0537, 0.6321], ["Ta", 0.8183, 0.3869, 0.7662], ["Ta", 0.4599, 0.0005, 0.672], ["N", 0.1806, 0.3247, 0.9604], ["O", 0.8075, 0.634, 0.9612], ["O", 0.1693, 0.2333, 0.7857], ["O", 0.1739, 0.5658, 0.7078], ["O", 0.3576, 0.3148, 0.825], ["O", 0.0002, 0.433, 0.9538], ["N", 0.3684, 0.1448, 0.7842], ["Si", 0.5409, 0.2224, 0.6395], ["Si", 0.0917, 0.3657, 0.9373], ["O", 0.3169, 0.7409, 0.9613], ["N", 0.5667, 0.2324, 0.6749], ["Ta", 0.2955, 0.8606, 0.9355], ["Si", 0.4425, 0.3492, 0.8537], ["Si", 0.3147, 0.1508, 0.9077], ["O", 0.3532, 0.1902, 0.8727], ["O", 0.3878, 0.218, 0.6297], ["Si", 0.9864, 0.9554, 0.8174], ["O", 0.7159, 0.9905, 0.8214], ["N", 0.4582, 0.4849, 0.6345], ["Si", 0.6517, 0.812, 0.9005], ["O", 0.3391, 0.6485, 0.6347], ["O", 0.6941, 0.8236, 0.9652], ["Ta", 0.44, 0.7725, 0.7652], ["N", 0.9435, 0.9767, 0.7837], ["O", 0.0538, 0.6705, 0.6699], ["N", 0.7301, 0.2058, 0.917], ["N", 0.4987, 0.9602, 0.784], ["Si", 0.9646, 0.3678, 0.6468], ["O", 0.9339, 0.8042, 0.9197], ["O", 0.1161, 0.4251, 0.6624], ["O", 0.1455, 0.0506, 0.9136], ["Si", 0.3387, 0.323, 0.6464], ["Si", 0.5814, 0.5801, 0.7604], ["Ta", 0.9743, 0.9834, 0.7002], ["Si", 0.133, 0.5175, 0.7406], ["Si", 0.8012, 0.9718, 0.9518], ["O", 0.9879, 0.007, 0.6258], ["Si", 0.007, 0.1413, 0.6424], ["O", 0.782, 0.4694, 0.7986], ["O", 0.4168, 0.4637, 0.8705], ["O", 0.9195, 0.0691, 0.7327], ["Ta", 0.1905, 0.6217, 0.6703], ["Ta", 0.244, 0.9823, 0.8529], ["O", 0.4695, 0.4719, 0.9626], ["Si", 0.0248, 0.7793, 0.6497], ["O", 0.7705, 0.5227, 0.9135], ["O", 0.9882, 0.2335, 0.9169], ["O", 0.5721, 0.5752, 0.7265], ["O", 0.7019, 0.5546, 0.6831], ["Si", 0.3123, 0.1624, 0.7039], ["O", 0.5098, 0.0197, 0.9592], ["O", 0.9666, 0.9879, 0.9589], ["N", 0.9935, 0.5278, 0.7532], ["Si", 0.668, 0.1474, 0.951], ["O", 0.533, 0.4202, 0.7699], ["Ta", 0.6817, 0.1143, 0.7993]]}, "definitions": "The barrier for holes is the channel's valence edge less the insulator's, and that for electrons is the insulator's conduction edge less the channel's. By our own rule, the glass's valence edge passes over one filled level for every 20 anions, which in oxides usually puts it 0.2 to 0.7 eV under the highest, and with nitrogen can put it further. Its conduction edge passes over up to as many empty levels that are spread over fewer than ten atoms.", "run_times": ["r²SCAN and HSE06 on the channel's crystal (4 atoms): 11 s on 16 vCPUs (Intel Xeon).", "melt, quench and vibrations of the glass with PET-MAD, 6 runs (115 atoms): 1,551 to 2,114 s each on 4 vCPUs (AMD EPYC).", "r²SCAN relaxation of the glass in the DFT code, 6 runs (115 atoms): 243 to 648 s each on 16 vCPUs (AMD EPYC, Intel Xeon).", "levels of the glass in the DFT code, once with HSE06 and twice with dielectric-dependent PBE0, 6 runs (115 atoms): 191 to 747 s each on 16 vCPUs (AMD EPYC, Intel Xeon).", "melt and quench of the insulator on the channel with PET-MAD, 10 runs (299 atoms): 1,146 to 1,755 s each on 16 vCPUs (AMD EPYC, Intel Xeon).", "r²SCAN relaxation of the stack in the DFT code, 10 runs (389 atoms): 468 to 1,079 s each on 16 vCPUs (AMD EPYC, Intel Xeon)."]}